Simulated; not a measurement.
{"material": "Pd₂As on AlN(000-1)", "family": "contacts to nitride semiconductors", "design": {"semiconductor": "AlN", "face": "(000-1)", "contact": "Pd2As"}, "name": "Pd₂As on AlN(000-1)", "semiconductor": "AlN", "semiconductor_face": "(000-1)", "contact": "Pd2As", "contact_structure": "relaxed from COD 9012381", "contact_space_group": "Cmc2_1", "spin": "none, so any magnetic order is left out", "terminating_element": null, "segregated_element": null, "method": "Periodic cells of alternating semiconductor and contact, each with two interfaces and its own orientation of the contact, which takes the strain. The learned potential PET-MAD chose each cell's endings and arrangement. Our DFT code then relaxed all but the semiconductor's middle in r²SCAN (PAW, 480 eV). A barrier joins r²SCAN's Fermi level to the bulk's HSE06 band edges through the electrostatic potential in that middle, with spin–orbit coupling in the valence edge. It is the named face's, and the interface energy is the mean of that face's and the opposite one's. The interface energy is against the bulk semiconductor and the strained contact, whose strain energy is the learned potential's, at the chemical potentials given, which are in the middle of any range that is left free, and against the pure element for any added atoms. That with no reservoir has each cell at the potentials that favour it least, of those that the two crystals allow. A relaxation has settled once its forces are under 0.12 eV/Å and the next step promises under 0.03 eV, or once they are under 0.35 eV/Å and two steps have gained under 0.03 eV.", "check_against_measurements": {"summary": "This method failed its comparison with measurements on such contacts. Against published electron barriers of 13 contacts on GaN and AlN, it was 1.16 eV off (root mean square), though studies of n-type and p-type layers differ by more than that among themselves. Within one study, the difference between two contacts was 1.00 eV off, which is worse than the 0.42 eV of predicting none. AlGaN₂, BN, most compounds and interface energies are unchecked. That comparison came before the search was made to favour stoichiometric faces, and a rerun of most of its cases was still worse than predicting none. The calculated gaps of GaN and AlN are 3.15 and 5.61 eV, against a measured 3.43 (Liu et al., MRS Proceedings) and 6.02 (Physical Review B 82, 075208, 2010). So these values are this method's, and aren't known to be a real contact's.", "properties": {}}, "notes": ["with one cell, the barrier is that of the arrangement found, and another search could give a different one", "on this polar face the barrier is rough, as the potential's slope in the semiconductor's middle is followed in a straight line to the face", "arsenic's chemical potential is against its layers as r²SCAN relaxed them, which lie much further apart than in grey arsenic", "every interface is clean and at 0 K; the search lets the outer 3 to 4 Å of each crystal mix, which for a reactive metal can take up most or all of the contact, as that may be only 11 Å thick", "the search is short and can miss the lowest arrangement, and the barriers have no image lowering or band bending", "the k-mesh is shifted to leave out the zone's centre, so states at a band's very edge aren't sampled; a negative barrier means that the Fermi level lies in the band, and its size is rough", "VASP supplied the band edges' small steps from the k-mesh to the true extrema, and the spin–orbit shift", "in choosing the cells, any more or less N than a stoichiometric face has was priced at whichever end of the semiconductor's range of chemical potentials favours it least", "the search could add or remove outer atoms, so the element that meets the contact needn't be the one that usually ends this face"], "electron_barrier_eV": 3.45, "hole_barrier_eV": 2.16, "hse06_band_gap_eV": 5.61, "interface_energy_J_per_m2": 2.12, "interface_energy_with_no_reservoir_J_per_m2": 2.12, "values_are": "means over the cells", "cells_without_a_result": 0, "barrier_standard_error_eV": 0.27, "barrier_standard_error_is": "from the 0.27 eV by which such a contact's cells usually scatter", "chemical_potentials_against_the_elements_eV": {"Al": -1.63, "N": -1.63, "Pd": -0.28, "As": -0.57}, "cells": [{"contact_face": "(010)", "contact_strains_percent": [5.8, -5.5], "area_angstrom2": 66.8, "formula": "Al72As24N72Pd48", "electron_barrier_eV": 3.45, "hole_barrier_eV": 2.16, "interface_energy_J_per_m2": 2.12, "rough_electron_barrier_at_the_opposite_face_eV": 2.64, "k_mesh": [4, 4, 1], "largest_force_eV_per_angstrom": 0.081, "relaxation_settled": true, "thickest_mixed_layer_angstrom": 0.0, "contact_atoms": 72, "contact_atoms_over_3.6_angstrom_from_the_semiconductors": 54, "structure_from_the_learned_potential": {"lattice_angstrom": [[6.212, 0.0, 0.0], [0.0, 10.759, 0.0], [-0.357, -4.009, 39.867]], "species": ["As", "As", "As", "Pd", "Pd", "Pd", "Pd", "Pd", "Pd", "Pd", "As", "As", "Pd", "As", "Pd", "Pd", "Pd", "Pd", "Al", "Al", "Al", "Al", "Al", "Al", "Al", "Al", "N", "N", "N", "N", "N", "N", "N", "N", "Al", "Al", "Al", "Al", "Al", "Al", "Al", "Al", "N", "N", "N", "N", "N", "N", "N", "N", "Al", "Al", "Al", "Al", "Al", "Al", "Al", "Al", "N", "N", "N", "N", "N", "N", "N", "N", "Al", "Al", "Al", "Al", "Al", "Al", "Al", "Al", "N", "N", "N", "N", "N", "N", "N", "N", "Al", "Al", "Al", "Al", "Al", "Al", "Al", "Al", "N", "N", "N", "N", "N", "N", "N", "N", "Al", "Al", "Al", "Al", "Al", "Al", "Al", "Al", "N", "N", "N", "N", "N", "N", "N", "N", "Al", "Al", "Al", "Al", "Al", "Al", "Al", "Al", "N", "N", "N", "N", "N", "N", "N", "N", "Al", "Al", "Al", "Al", "Al", "Al", "Al", "Al", "N", "N", "N", "N", "N", "N", "N", "N", "Al", "Al", "Al", "Al", "Al", "Al", "Al", "Al", "N", "N", "N", "N", "N", "N", "N", "N", "As", "As", "As", "Pd", "Pd", "Pd", "Pd", "Pd", "Pd", "Pd", "Pd", "Pd", "As", "As", "Pd", "As", "Pd", "Pd", "As", "As", "As", "Pd", "Pd", "Pd", "Pd", "Pd", "Pd", "Pd", "Pd", "Pd", "As", "As", "As", "Pd", "Pd", "Pd", "Pd", "Pd", "Pd", "As", "As", "As", "Pd", "Pd", "Pd", "Pd", "Pd", "Pd", "Pd", "Pd", "Pd", "As", "As", "As"], "cartesian_positions_angstrom": [[0.799, -0.008, -15.392], [0.81, 7.164, -15.239], [0.83, 3.591, -15.309], [4.624, 0.072, -14.772], [4.635, 3.534, -14.796], [4.62, 7.15, -14.695], [2.366, 1.784, -14.627], [2.368, 8.959, -14.536], [2.383, 5.383, -14.554], [0.723, 0.024, -12.876], [3.114, 3.456, -12.777], [3.205, 0.021, -12.703], [0.651, 7.007, -12.632], [3.117, 7.267, -12.64], [0.716, 3.782, -12.601], [4.93, 8.979, -12.578], [4.965, 1.853, -12.544], [4.629, 5.319, -12.489], [6.195, 0.004, -10.366], [0.005, 5.379, -10.365], [1.522, 8.013, -10.285], [1.509, 2.747, -10.264], [4.679, 8.089, -10.25], [3.19, 5.372, -10.224], [4.673, 2.676, -10.206], [3.088, 10.755, -10.16], [1.531, 0.938, -9.724], [1.589, 6.221, -9.701], [3.069, 8.944, -9.696], [0.025, 8.983, -9.674], [3.106, 3.575, -9.662], [4.659, 0.871, -9.647], [4.701, 6.306, -9.639], [6.189, 3.612, -9.629], [1.535, 0.909, -7.763], [1.558, 6.26, -7.757], [0.007, 8.973, -7.75], [3.093, 8.951, -7.751], [4.664, 0.889, -7.728], [3.104, 3.583, -7.73], [4.678, 6.285, -7.727], [6.208, 3.601, -7.719], [3.09, 10.755, -7.204], [1.548, 8.054, -7.186], [4.659, 8.083, -7.18], [3.117, 5.379, -7.18], [1.549, 2.691, -7.175], [0.005, 0.0, -7.174], [4.658, 2.686, -7.173], [0.01, 5.386, -7.156], [0.005, 5.383, -5.252], [1.552, 8.064, -5.267], [0.003, -0.001, -5.262], [1.553, 2.688, -5.26], [3.109, 5.38, -5.262], [4.66, 8.075, -5.264], [3.1, 10.757, -5.273], [4.658, 2.688, -5.259], [4.659, 6.28, -4.688], [6.214, 8.965, -4.688], [4.655, 0.892, -4.694], [6.211, 3.585, -4.686], [1.558, 6.275, -4.682], [3.103, 8.966, -4.693], [1.553, 0.896, -4.687], [3.105, 3.586, -4.688], [4.659, 6.276, -2.781], [6.212, 8.966, -2.781], [4.659, 0.897, -2.781], [6.212, 3.586, -2.781], [1.553, 6.276, -2.781], [3.106, 8.966, -2.781], [1.553, 0.897, -2.781], [3.106, 3.586, -2.781], [0.0, 5.38, -2.193], [1.553, 8.069, -2.193], [0.0, 0.0, -2.193], [1.553, 2.69, -2.193], [3.106, 5.38, -2.193], [4.659, 8.069, -2.193], [3.106, 10.759, -2.193], [4.659, 2.69, -2.193], [0.0, 5.38, -0.294], [1.553, 8.069, -0.294], [0.0, 0.0, -0.294], [1.553, 2.69, -0.294], [3.106, 5.38, -0.294], [4.659, 8.069, -0.294], [3.106, 10.759, -0.294], [4.659, 2.69, -0.294], [4.659, 6.276, 0.294], [6.212, 8.966, 0.294], [4.659, 0.897, 0.294], [6.212, 3.586, 0.294], [1.553, 6.276, 0.294], [3.106, 8.966, 0.294], [1.553, 0.897, 0.294], [3.106, 3.586, 0.294], [4.659, 6.276, 2.193], [6.212, 8.966, 2.193], [4.659, 0.897, 2.193], [6.212, 3.586, 2.193], [1.553, 6.276, 2.193], [3.106, 8.966, 2.193], [1.553, 0.897, 2.193], [3.106, 3.586, 2.193], [0.0, 5.38, 2.781], [1.553, 8.069, 2.781], [0.0, 0.0, 2.781], [1.553, 2.69, 2.781], [3.106, 5.38, 2.781], [4.659, 8.069, 2.781], [3.106, 10.759, 2.781], [4.659, 2.69, 2.781], [-0.001, 5.384, 4.678], [1.555, 8.066, 4.682], [-0.001, -0.002, 4.682], [1.555, 2.692, 4.677], [3.109, 5.386, 4.685], [4.658, 8.065, 4.682], [3.11, 10.752, 4.684], [4.659, 2.691, 4.676], [4.664, 6.277, 5.297], [6.211, 8.956, 5.27], [4.659, 0.899, 5.265], [6.211, 3.595, 5.261], [1.549, 6.276, 5.286], [3.107, 8.952, 5.288], [1.555, 0.896, 5.252], [3.107, 3.595, 5.259], [3.107, 3.603, 7.15], [6.209, 3.596, 7.152], [1.565, 0.887, 7.146], [6.205, 8.952, 7.164], [4.652, 0.899, 7.167], [1.544, 6.274, 7.186], [3.114, 8.954, 7.199], [4.667, 6.287, 7.21], [1.55, 2.696, 7.708], [6.217, 10.745, 7.702], [4.658, 2.713, 7.736], [3.106, 10.747, 7.734], [3.101, 5.392, 7.77], [1.538, 8.06, 7.801], [0.005, 5.369, 7.825], [4.676, 8.072, 7.831], [1.604, 2.671, 9.583], [6.214, 0.042, 9.573], [4.613, 2.681, 9.638], [3.144, 5.363, 9.663], [1.572, 8.099, 9.692], [3.115, 10.734, 9.663], [6.177, 5.368, 9.735], [4.641, 8.061, 9.778], [4.669, 0.896, 10.061], [1.558, 0.893, 10.091], [3.088, 3.595, 10.188], [0.018, 3.527, 10.25], [3.095, 8.961, 10.244], [1.545, 6.272, 10.288], [0.014, 9.025, 10.325], [4.656, 6.26, 10.28], [0.225, 2.99, 12.089], [0.317, 9.568, 12.173], [1.844, 6.207, 12.172], [4.716, 1.167, 12.155], [1.694, 0.881, 12.242], [2.65, 3.636, 12.347], [2.736, 8.803, 12.452], [4.263, 6.235, 12.475], [0.419, 7.649, 13.767], [0.265, 4.86, 13.586], [4.918, 10.053, 14.201], [6.1, 1.853, 14.461], [3.373, 1.307, 14.106], [4.494, 4.358, 14.977], [1.733, 10.238, 14.708], [4.185, 7.8, 14.312], [2.269, 3.27, 15.141], [2.577, 6.061, 14.968], [1.102, 8.316, 16.154], [1.047, 1.184, 16.542], [1.119, 4.919, 16.763], [5.755, 10.058, 16.878], [5.559, 3.006, 16.876], [5.529, 6.591, 16.282], [3.486, 8.547, 16.588], [3.532, 1.003, 16.587], [3.571, 4.929, 17.363], [1.9, 10.143, 18.371], [1.875, 2.894, 18.244], [1.771, 6.98, 18.269], [4.236, 10.309, 18.839], [4.221, 3.023, 18.944], [4.237, 6.96, 18.652], [5.973, 8.566, 19.359], [6.035, 1.262, 19.152], [6.011, 4.984, 18.972], [2.872, 1.347, 20.483], [2.857, 4.947, 20.253], [2.908, 8.499, 20.55], [1.12, 10.336, 20.773], [1.148, 3.174, 20.689], [1.111, 6.671, 20.704], [4.941, 10.423, 21.319], [4.994, 3.247, 21.236], [4.951, 6.555, 21.172], [0.446, 1.455, 22.731], [0.455, 4.889, 22.75], [0.435, 8.496, 22.62], [2.541, 10.358, 22.849], [2.646, 3.192, 22.76], [2.594, 6.662, 22.758], [4.234, 1.376, 23.303], [4.263, 4.947, 23.342], [4.21, 8.519, 23.096]]}, "structure_relaxed_in_r2scan": {"lattice_angstrom": [[6.212, 0.0, 0.0], [0.0, 10.759, 0.0], [-0.269, -3.989, 39.821]], "species": ["As", "As", "As", "Pd", "Pd", "Pd", "Pd", "Pd", "Pd", "Pd", "As", "As", "Pd", "As", "Pd", "Pd", "Pd", "Pd", "Al", "Al", "Al", "Al", "Al", "Al", "Al", "Al", "N", "N", "N", "N", "N", "N", "N", "N", "Al", "Al", "Al", "Al", "Al", "Al", "Al", "Al", "N", "N", "N", "N", "N", "N", "N", "N", "Al", "Al", "Al", "Al", "Al", "Al", "Al", "Al", "N", "N", "N", "N", "N", "N", "N", "N", "Al", "Al", "Al", "Al", "Al", "Al", "Al", "Al", "N", "N", "N", "N", "N", "N", "N", "N", "Al", "Al", "Al", "Al", "Al", "Al", "Al", "Al", "N", "N", "N", "N", "N", "N", "N", "N", "Al", "Al", "Al", "Al", "Al", "Al", "Al", "Al", "N", "N", "N", "N", "N", "N", "N", "N", "Al", "Al", "Al", "Al", "Al", "Al", "Al", "Al", "N", "N", "N", "N", "N", "N", "N", "N", "Al", "Al", "Al", "Al", "Al", "Al", "Al", "Al", "N", "N", "N", "N", "N", "N", "N", "N", "Al", "Al", "Al", "Al", "Al", "Al", "Al", "Al", "N", "N", "N", "N", "N", "N", "N", "N", "As", "As", "As", "Pd", "Pd", "Pd", "Pd", "Pd", "Pd", "Pd", "Pd", "Pd", "As", "As", "Pd", "As", "Pd", "Pd", "As", "As", "As", "Pd", "Pd", "Pd", "Pd", "Pd", "Pd", "Pd", "Pd", "Pd", "As", "As", "As", "Pd", "Pd", "Pd", "Pd", "Pd", "Pd", "As", "As", "As", "Pd", "Pd", "Pd", "Pd", "Pd", "Pd", "Pd", "Pd", "Pd", "As", "As", "As"], "cartesian_positions_angstrom": [[0.685, -0.158, -15.466], [0.652, 7.083, -15.207], [0.664, 3.512, -15.271], [4.444, 0.003, -14.821], [4.468, 3.412, -14.785], [4.455, 7.019, -14.712], [2.169, 1.71, -14.599], [2.233, 8.822, -14.524], [2.185, 5.299, -14.533], [0.494, -0.115, -12.938], [2.942, 3.367, -12.71], [2.948, -0.083, -12.739], [0.477, 7.002, -12.651], [2.958, 7.102, -12.586], [0.535, 3.568, -12.678], [4.701, 8.892, -12.641], [4.741, 1.703, -12.541], [4.57, 5.188, -12.476], [6.207, 0.004, -10.398], [-0.022, 5.388, -10.364], [1.524, 7.996, -10.293], [1.533, 2.747, -10.267], [4.676, 8.085, -10.275], [3.179, 5.384, -10.214], [4.678, 2.688, -10.233], [3.088, 10.758, -10.204], [1.536, 0.938, -9.715], [1.568, 6.214, -9.674], [3.069, 8.948, -9.693], [0.025, 8.98, -9.685], [3.117, 3.584, -9.642], [4.662, 0.873, -9.662], [4.691, 6.316, -9.616], [6.2, 3.613, -9.634], [1.541, 0.911, -7.786], [1.553, 6.258, -7.762], [0.009, 8.975, -7.774], [3.095, 8.956, -7.773], [4.669, 0.89, -7.756], [3.111, 3.586, -7.739], [4.677, 6.288, -7.73], [6.213, 3.601, -7.736], [3.096, 10.759, -7.201], [1.55, 8.056, -7.183], [4.66, 8.089, -7.175], [3.116, 5.382, -7.166], [1.554, 2.692, -7.17], [0.009, 0.002, -7.175], [4.664, 2.683, -7.169], [0.006, 5.383, -7.146], [0.004, 5.382, -5.254], [1.553, 8.068, -5.275], [0.005, -0.0, -5.272], [1.555, 2.689, -5.266], [3.109, 5.383, -5.264], [4.66, 8.079, -5.27], [3.102, 10.76, -5.283], [4.661, 2.687, -5.265], [4.661, 6.283, -4.683], [6.215, 8.968, -4.685], [4.658, 0.893, -4.689], [6.213, 3.585, -4.681], [1.557, 6.279, -4.679], [3.104, 8.97, -4.689], [1.555, 0.898, -4.684], [3.108, 3.588, -4.684], [4.659, 6.276, -2.781], [6.212, 8.966, -2.781], [4.659, 0.897, -2.781], [6.212, 3.586, -2.781], [1.553, 6.276, -2.781], [3.106, 8.966, -2.781], [1.553, 0.897, -2.781], [3.106, 3.586, -2.781], [0.0, 5.38, -2.193], [1.553, 8.069, -2.193], [0.0, 0.0, -2.193], [1.553, 2.69, -2.193], [3.106, 5.38, -2.193], [4.659, 8.069, -2.193], [3.106, 10.759, -2.193], [4.659, 2.69, -2.193], [0.0, 5.38, -0.294], [1.553, 8.069, -0.294], [0.0, 0.0, -0.294], [1.553, 2.69, -0.294], [3.106, 5.38, -0.294], [4.659, 8.069, -0.294], [3.106, 10.759, -0.294], [4.659, 2.69, -0.294], [4.659, 6.276, 0.294], [6.212, 8.966, 0.294], [4.659, 0.897, 0.294], [6.212, 3.586, 0.294], [1.553, 6.276, 0.294], [3.106, 8.966, 0.294], [1.553, 0.897, 0.294], [3.106, 3.586, 0.294], [4.659, 6.276, 2.193], [6.212, 8.966, 2.193], [4.659, 0.897, 2.193], [6.212, 3.586, 2.193], [1.553, 6.276, 2.193], [3.106, 8.966, 2.193], [1.553, 0.897, 2.193], [3.106, 3.586, 2.193], [0.0, 5.38, 2.781], [1.553, 8.069, 2.781], [0.0, 0.0, 2.781], [1.553, 2.69, 2.781], [3.106, 5.38, 2.781], [4.659, 8.069, 2.781], [3.106, 10.759, 2.781], [4.659, 2.69, 2.781], [0.001, 5.387, 4.68], [1.557, 8.068, 4.686], [0.001, -0.0, 4.684], [1.556, 2.693, 4.68], [3.111, 5.388, 4.688], [4.661, 8.066, 4.686], [3.11, 10.753, 4.688], [4.66, 2.693, 4.68], [4.667, 6.28, 5.294], [6.214, 8.959, 5.268], [4.661, 0.901, 5.259], [6.214, 3.598, 5.254], [1.552, 6.278, 5.282], [3.11, 8.954, 5.287], [1.557, 0.898, 5.249], [3.109, 3.598, 5.253], [3.11, 3.608, 7.148], [6.216, 3.599, 7.147], [1.566, 0.889, 7.147], [6.21, 8.957, 7.168], [4.654, 0.9, 7.165], [1.55, 6.276, 7.186], [3.12, 8.955, 7.206], [4.674, 6.291, 7.212], [1.556, 2.697, 7.696], [6.218, 10.75, 7.703], [4.664, 2.716, 7.712], [3.109, 10.75, 7.726], [3.108, 5.398, 7.763], [1.542, 8.06, 7.792], [0.011, 5.37, 7.815], [4.684, 8.074, 7.827], [1.608, 2.677, 9.577], [6.21, 0.052, 9.582], [4.617, 2.692, 9.61], [3.153, 5.371, 9.669], [1.583, 8.098, 9.69], [3.117, 10.733, 9.655], [6.18, 5.372, 9.735], [4.647, 8.063, 9.786], [4.662, 0.913, 10.05], [1.56, 0.9, 10.078], [3.096, 3.6, 10.162], [0.021, 3.528, 10.227], [3.104, 8.964, 10.224], [1.553, 6.267, 10.284], [0.029, 9.035, 10.326], [4.664, 6.267, 10.283], [0.168, 2.975, 12.071], [0.411, 9.565, 12.155], [1.833, 6.185, 12.175], [4.547, 1.335, 12.11], [1.697, 0.915, 12.219], [2.615, 3.656, 12.328], [2.687, 8.597, 12.438], [4.263, 6.119, 12.516], [0.322, 7.672, 13.694], [0.287, 4.826, 13.568], [4.814, 9.967, 13.841], [6.044, 1.644, 14.438], [3.378, 1.374, 14.155], [4.273, 4.576, 14.649], [1.877, 10.239, 14.686], [4.185, 7.751, 14.42], [2.182, 3.332, 15.143], [2.312, 6.244, 15.054], [1.098, 8.429, 16.179], [1.002, 1.282, 16.532], [1.082, 4.946, 16.813], [5.629, 10.182, 16.541], [5.564, 3.233, 16.613], [5.619, 6.667, 16.37], [3.499, 8.444, 16.693], [3.462, 1.224, 16.696], [3.536, 5.002, 17.167], [1.788, 10.049, 18.265], [1.829, 3.032, 18.315], [1.711, 6.933, 18.318], [4.142, 10.326, 18.634], [4.214, 3.024, 18.72], [4.118, 6.776, 18.816], [5.767, 8.543, 18.966], [5.954, 1.232, 18.792], [5.914, 4.929, 19.019], [2.736, 1.223, 20.317], [2.927, 4.861, 20.414], [2.906, 8.444, 20.52], [1.079, 10.172, 20.667], [1.123, 3.078, 20.696], [1.099, 6.632, 20.673], [4.952, 10.466, 21.099], [4.963, 2.81, 21.042], [4.975, 6.662, 21.184], [0.453, 1.372, 22.724], [0.324, 4.678, 22.573], [0.353, 8.556, 22.629], [2.567, 10.324, 22.713], [2.662, 3.072, 22.696], [2.466, 6.57, 22.726], [4.216, 1.265, 23.268], [4.165, 4.884, 23.286], [4.107, 8.438, 23.013]]}}], "run_times": ["structure search with the learned potential PET-MAD (216 atoms): 1,070 s on 16 vCPUs (AMD EPYC).", "r²SCAN relaxation in our DFT code (216 atoms): 1,212 s on 16 vCPUs (Intel Xeon).", "r²SCAN single point in our DFT code (216 atoms): 2,355 s on 16 vCPUs (Intel Xeon)."]}